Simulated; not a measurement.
{"formula": "Cr2GeC", "space_group": "R-3m", "property": "magnetocrystalline anisotropy and orbital moments", "method": {"name": "r²SCAN with spin–orbit coupling, in the projected form, by second variation, summed by tetrahedra", "program": "dft", "known_error": "On 20 ferromagnetic metals in our tests, given their measured structures and orders, it had the measured easy direction for 16 and the anisotropy constant within a factor of two for 10, but another order can reverse its sign. r²SCAN has no unique form for spins that can tilt. On 60 random magnets with small cells, in the DFT code but with smearing, older PAW data and coarser k-meshes, the spin–orbit part in its multicollinear form, which we trust less, differed from the projected form's by a median of 21%, and had the other sign for 6. In the projected form, second variation came within 10% of self-consistent runs for 56 of the 58 of those that had both."}, "notes": ["In the calculated order, spins are opposed in all of the Cr–Cr pairs at 2.70 Å and in none at 3.02 Å. The real crystal's pattern can be another.", "The anisotropy is for 0 K, and includes the dipolar energy. We haven't tested the orbital moments against measurements.", "The remaining notes are on the crystal's structure and ground state.", "r²SCAN puts the magnetic metals Cr, Fe and Co too low in energy beside many of their compounds, so one that has been made can seem unstable, most of all where that element is among its competing phases.", "r²SCAN can give a metal moments that are too large, or that the real one lacks, and can choose the wrong order."], "caution": "The crystal's structure or ground state is in some doubt; see the notes after the results.", "structure": {"cell": {"a": 3.016, "c": 18.379}, "sites": [["Cr", "6c", 0, 0, 0.2227], ["Ge", "3a", 0, 0, 0], ["C", "3b", 0, 0, 0.5]], "relaxed_in": "r²SCAN", "starting_structure": "a calculated one from the Alexandria database"}, "values": {"anisotropy_constant_MJ_per_m3": -0.25, "anisotropy_energy_meV_per_magnetic_atom": -0.038, "easy_plane_at_right_angles_to": "c", "direction_is_clear_of_the_k_point_error": true, "orbital_moments_μB": {"spins along c": {"Cr": -0.014, "Ge": 0.003}, "spins along a": {"Cr": -0.007, "Ge": -0.001}}}, "ground_state": {"method": "r²SCAN", "program": "dft", "energy_above_hull_meV_per_atom": 27, "magnetic_order": "antiferromagnetic"}, "notes_on_the_results": {"notes": ["Spin–orbit coupling is added to the collinear state by second variation. In r²SCAN the spin moments within atomic spheres are Cr ±2.02, Ge ±0.08 μB.", "The spins lie in the plane at right angles to c. Along c they cost 0.0376 meV per magnetic atom more, so K = −0.250 MJ/m³, to within about 0.018 from the k-points and how they are summed.", "In meV per magnetic atom, the energy along a less that along c is made of +0.045 from spin–orbit coupling in second variation with smearing, +0.000 from removing the smearing and −0.083 from the dipolar fields between the atoms (without a sample's shape). Half the change in each element's spin–orbit energy is Cr +0.039, Ge +0.007, C −0.001. That splits what two elements cause together equally between them, and would add up to the first part if second order were exact.", "Orbital moments are means over a site's atoms, projected on orthogonalised (Löwdin) atomic orbitals, in second variation, and positive where parallel to the atom's spin.", "The dipolar part is summed over the spin density of the run without spin–orbit coupling. It leaves out each atom's field on itself, taking an atom to be all the points that lie nearest to it. With touching spheres as the atoms, it would be −0.078 meV per magnetic atom, in place of −0.083.", "In its projected form, r²SCAN sees the spin density only along the direction that is being tested, so a tilt of the spins away from that direction has no exchange field.", "The finest k-mesh has 3,200 points. The directions' energies are summed on it by tetrahedra, which have no smearing but converge more slowly with the k-mesh. The density, the spin and orbital moments and the elements' shares have a Gaussian smearing of 0.1 eV. The PAW data and the cutoff, of 528 eV, are the defaults of the DFT code.", "The remaining notes are on the crystal's structure and ground state.", "The crystal's relaxation began in space group C2/m with 4 atoms in the primitive cell, and ended within 0.03 Å of the higher symmetry of space group R-3m.", "The crystal lies 27 meV per atom above another structure of this formula, one from the Materials Project in space group P6_3/mmc.", "Against the structure on which the magnetic orders were first compared, the lowest one's relaxation strains the crystal by up to 1.2% and shifts atoms by up to 0.05 Å."]}, "run_times": {"this_property": ["r²SCAN single point (8 atoms, 400 k-points, spin-polarised): 10 s on 4 vCPUs (Intel Xeon).", "NumPy and SciPy, dipolar sum over the spin density: 3 s on 4 vCPUs (Intel Xeon).", "r²SCAN single point with force-theorem magnetic anisotropy, continued from the converged state (8 atoms, 400 k-points, 3,200-point k-mesh for the non-self-consistent bands, spin-polarised): 2.1 min on 4 vCPUs (Intel Xeon).", "Together these used 9.4 vCPU-minutes."]}}